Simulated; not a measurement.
{"formula": "ZnTcF6", "space_group": "R-3", "property": "magnetic ground state among collinear orders", "method": {"name": "r²SCAN", "program": "dft", "known_error": "On insulators without a U in our tests, it told rightly whether a magnet has a net moment or is an antiferromagnet in 124 of 135, missed measured ordered moments by 0.4 μB on average, and gave an order to 9 of 22 that really have none. Its competing phases and elements may have used any of our builds. Put on one zero, their energies agreed within 0.13 meV per atom in nine of ten, but about one magnetic run in fifty ended in another state."}, "notes": ["The moments are spins alone, and a site's is that within a sphere whose radius is about 0.4 of its atom's shortest bond. That holds only a third to three quarters of a 4d or 5d ion's spin."], "caution": "Some of these results are doubtful; see the notes after them.", "structure": {"cell": {"a": 5.076, "c": 13.815}, "sites": [["Zn", "3a", 0, 0, 0], ["Tc", "3b", 0, 0, 0.5], ["F", "18f", 0.0073, 0.372, 0.2484]], "relaxed_in": "r²SCAN", "starting_structure": "a calculated one from the Alexandria database"}, "values": {"magnetic_order": "ferromagnetic", "kind_of_order_is_decided_in_this_method": false, "net_moment_μB_per_formula_unit": 3.0, "magnetisation_T": 0.34, "site_moments_μB": {"Tc": 1.74, "F": 0.07}, "list_of_orders": [{"order": "spins opposed in 2/3 of the Tc–Tc pairs at 5.08 Å and 1/3 at 5.46 Å", "energy_meV_per_magnetic_atom": -0.1}, {"order": "parallel spins", "energy_meV_per_magnetic_atom": 0}, {"order": "spins opposed in 2/3 of the Tc–Tc pairs at 5.08 Å and 2/3 at 5.46 Å", "energy_meV_per_magnetic_atom": 0.1}, {"order": "spins opposed in none of the Tc–Tc pairs at 5.08 Å and all at 5.46 Å", "energy_meV_per_magnetic_atom": 0.5}]}, "ground_state": {"method": "r²SCAN", "program": "dft", "energy_above_hull_meV_per_atom": 0}, "notes_on_the_results": {"notes": ["By their coarse meshes of k-points, the list's energies can be several meV off.", "The lowest orders that were compared lie within 1 meV per magnetic atom of each other, so in this method the crystal would order only below about 10 K, if at all, unless other pairs of spins couple more strongly.", "The magnetic order is undecided, since the lowest states are too close to rank with confidence. One of them has opposed spins and no net moment, and the values are for another.", "No state is clearly lower than this one, of those found from five collinear starts. The list's distances and energies, per Tc, are from rougher runs with fewer k-points, on the structure relaxed from parallel spins. With the full k-points, and relaxed only where that promised a gain, the best other state lies 0.1 meV per Tc lower. That is so slight that parallel spins are shown by convention. The gap depends on the order: in r²SCAN and on the same k-points, another state, with opposed spins and no net moment, has a gap that is 0.12 eV wider. The list leaves out the state without moments, which lies at +2110.", "Without a U, the gap in r²SCAN of a compound with moments on an open d shell can be several times too narrow."]}}